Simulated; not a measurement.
{"formula": "Sr2HfGeO6", "space_group": "P4/mmm", "property": "elastic stiffness", "method": {"name": "r²SCAN, from the stresses under strains of about 1% with the atoms relaxed, at 0 K", "program": "dft", "known_error": "In our tests of r²SCAN on semiconductors and insulators without moments, the bulk modulus was typically 6% from the measured one (167 crystals), and the shear modulus 4%, mostly too high (57)."}, "notes": ["The constants are the independent ones, in Voigt's notation, with x along a and y in the plane of a and b.", "The first three moduli are a polycrystal's, as Hill's means of Reuss's and Voigt's bounds, and they give the sound speeds and the Debye temperature. The hydrostatic bulk modulus is a single crystal's, in the limit of zero pressure. The minimum conductivity is Cahill's estimate of what vibrations alone would carry in the same solid fully disordered, at high temperature, and isn't the crystal's.", "An elastically stable crystal can still have unstable vibrations.", "The values leave out spin–orbit coupling.", "The remaining notes are on the crystal's structure and ground state.", "The gap in r²SCAN is typically 20 to 30% too narrow, by our tests."], "structure": {"cell": {"a": 4.02, "c": 7.783}, "sites": [["Sr", "2g", 0, 0, 0.2667], ["Hf", "1c", 0.5, 0.5, 0], ["Ge", "1d", 0.5, 0.5, 0.5], ["O", "2e", 0, 0.5, 0.5], ["O", "2f", 0, 0.5, 0], ["O", "2h", 0.5, 0.5, 0.267]], "relaxed_in": "r²SCAN", "starting_structure": "a calculated one from the Alexandria database"}, "values": {"bulk_modulus_GPa": 178, "shear_modulus_GPa": 117, "young_modulus_GPa": 288, "poisson_ratio": 0.23, "elastically_stable": true, "elastic_constants_GPa": {"C11": 345, "C12": 90.1, "C13": 92.4, "C33": 362, "C44": 109, "C66": 109}, "density_g_per_cm3": 6.9, "hydrostatic_bulk_modulus_GPa": 178, "bulk_modulus_bounds_GPa": [178, 178], "shear_modulus_bounds_GPa": [116, 117], "universal_anisotropy_index": 0.04, "bulk_over_shear_modulus": 1.52, "young_moduli_along_x_y_z_GPa": [307, 307, 322], "linear_compressibilities_along_x_y_z_per_TPa": [1.92, 1.92, 1.78], "longitudinal_sound_speed_km_per_s": 6.95, "transverse_sound_speed_km_per_s": 4.12, "mean_sound_speed_km_per_s": 4.56, "debye_temperature_K": 584, "minimum_lattice_thermal_conductivity_W_per_m_K": 1.6}, "ground_state": {"method": "r²SCAN", "program": "dft", "energy_above_hull_meV_per_atom": 69, "magnetic_order": "none"}, "run_times": {"this_property": ["r²SCAN relaxation in a fixed cell for the elastic constants, 2 runs (10 atoms, 150 k-points, 4 steps): 9 s each on 16 vCPUs (AMD EPYC).", "r²SCAN relaxation in a fixed cell for the elastic constants, 2 runs (10 atoms, 150 k-points, 4 steps): 22 to 24 s each on 4 vCPUs (AMD EPYC).", "Together these used 7.9 vCPU-minutes."]}}